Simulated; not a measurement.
{"formula": "MnAu4Al", "space_group": "C2/m", "property": "electric field gradients and quadrupole couplings", "method": {"name": "r²SCAN", "program": "dft", "known_error": "These runs use the DFT code's usual PAW data, as the ground state did."}, "notes": ["The gradients are for atoms at rest. Vzz is the tensor's principal value of largest size. A coupling is the size of eQVzz/h, for the isotope's tabulated quadrupole moment Q (Stone, IAEA, INDC(NDS)-0833, 2021). A site's number counts its element's sites in the structure's order.", "Spin–orbit coupling is left out, which can move the gradients at and beside Au. In our tests it moved some heavy elements' by next to nothing, and Bi's in Bi₂Se₃ by over half.", "The gradients are those of the magnetic state, whose order, uneven filling of the orbitals or slight distortion can give a site a gradient or an asymmetry that the structure's symmetry forbids. Where it makes a site's atoms differ, the largest is given. An NQR line leaves out the hyperfine field of that order, which would split it.", "The remaining notes are on the crystal's structure and ground state.", "A non-collinear magnetic order, of which none was calculated, may be lower.", "r²SCAN can give a metal moments that are too large, or that the real one lacks, and can choose the wrong order."], "caution": "Some of these results are doubtful; see the notes after them.", "structure": {"cell": {"a": 9.485, "b": 3.372, "c": 6.661, "beta": 110.95}, "sites": [["Mn", "2a", 0, 0, 0], ["Au", "4i", 0.3354, 0, 0.1761], ["Au", "4i", 0.3487, 0, 0.6644], ["Al", "2c", 0, 0, 0.5]], "relaxed_in": "r²SCAN", "starting_structure": "a guess, made by putting other elements into another crystal's structure, and relaxing or resizing it with learned potentials"}, "values": {"sites": {"Mn": {"Vzz_1e21_V_per_m2": 0.95, "asymmetry": 0.16, "isotope": "55Mn", "quadrupole_coupling_size_MHz": 7.6, "highest_NQR_line_MHz": 2.27}, "Au1": {"Vzz_1e21_V_per_m2": -13.6, "asymmetry": 0.26, "Vzz_axis": "along its bonds to Au and Mn", "isotope": "197Au", "quadrupole_coupling_size_MHz": 180, "highest_NQR_line_MHz": 90.9}, "Au2": {"Vzz_1e21_V_per_m2": -11.8, "asymmetry": 0.08, "Vzz_axis": "towards a neighbouring Au", "isotope": "197Au", "quadrupole_coupling_size_MHz": 156, "highest_NQR_line_MHz": 77.8}, "Al": {"Vzz_1e21_V_per_m2": -0.62, "asymmetry": 0.26, "isotope": "27Al", "quadrupole_coupling_size_MHz": 2.2, "highest_NQR_line_MHz": 0.652}}}, "ground_state": {"method": "r²SCAN", "program": "dft", "energy_above_hull_meV_per_atom": 0, "magnetic_order": "antiferromagnetic"}, "notes_on_the_results": {"notes": ["By Löwdin's projections in the DFT code, Au1's d orbitals hold 9.70 electrons, and dxy + dx²−y² − (dxz + dyz)/2 − dz² is +0.01, with z along the axis of Vzz; Au2's d orbitals hold 9.68 electrons, and dxy + dx²−y² − (dxz + dyz)/2 − dz² is +0.01, with z along the axis of Vzz. These counts move charge from anions to cations, so they compare only between sites with like neighbours, and to about 0.03 electron. A positive imbalance makes Vzz more positive, but uneven p orbitals, which aren't counted, often outweigh it.", "The gradient at Au1 and Au2 is less sure than the known error says. Those of linear gold(I) were 11 to 38% too small, and those of square-planar gold(III) up to 1.9 mm/s off, most of all where the measured one is near zero.", "At Mn and Al, a coarser mesh of k-points may change the gradient by up to a quarter, or by 0.04 × 10²¹ V/m² where it is small."]}, "run_times": {"this_property": ["r²SCAN single point with electric field gradients (12 atoms, 960 k-points, spin-polarised): 44 s on 16 vCPUs (Intel Xeon).", "r²SCAN single point with electric field gradients on a coarser k-mesh as a check (12 atoms, 480 k-points, spin-polarised): 32 s on 16 vCPUs (Intel Xeon).", "r²SCAN single point (12 atoms, 480 k-points, spin-polarised): 49 s on 16 vCPUs (AMD EPYC).", "Together these used 33 vCPU-minutes."]}}